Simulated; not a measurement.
{"formula": "C9H10ClNO5S", "space_group": "P-1", "property": "electric field gradients and quadrupole couplings", "method": {"name": "r²SCAN+rVV10", "program": "dft", "known_error": "In our tests on 74 crystals, 83 quadrupole couplings of various elements lay typically 10% from the measured ones, and within 25% four times in five, though small ones can be far off."}, "notes": ["The gradients are for atoms at rest. Vzz is the tensor's principal value of largest size. A coupling is the size of eQVzz/h, for the isotope's tabulated quadrupole moment Q (Stone, IAEA, INDC(NDS)-0833, 2021). A site's number counts its element's sites in the structure's order.", "Our tests had no ²H, and no ¹⁴N in a molecule. Where water or a CH₃, NH₃ or NH₄ group turns, a measured coupling is an average, and can be far smaller."], "caution": "The crystal's structure or ground state is in some doubt; see the notes after the results.", "structure": {"cell": {"a": 5.39, "b": 10.299, "c": 10.427, "alpha": 74.06, "beta": 80.21, "gamma": 83.88}, "sites": [["C", "2i", 0.0839, 0.3584, 0.399], ["C", "2i", 0.0969, 0.8734, 0.4171], ["C", "2i", 0.1004, 0.1855, 0.6107], ["C", "2i", 0.1106, 0.7073, 0.6265], ["C", "2i", 0.185, 0.4861, 0.3058], ["C", "2i", 0.1863, 0.302, 0.5184], ["C", "2i", 0.204, 0.8225, 0.5339], ["C", "2i", 0.2605, 0.8459, 0.0045], ["C", "2i", 0.3314, 0.3284, 0.9976], ["H", "2i", 0.1575, 0.9264, 0.0447], ["H", "2i", 0.183, 0.144, 0.702], ["H", "2i", 0.1593, 0.372, 0.9566], ["H", "2i", 0.1635, 0.7523, 0.0406], ["H", "2i", 0.2919, 0.2929, 0.1071], ["H", "2i", 0.2953, 0.8783, 0.8946], ["H", "2i", 0.3352, 0.3525, 0.539], ["H", "2i", 0.3567, 0.8715, 0.5527], ["H", "2i", 0.3831, 0.6334, 0.297], ["H", "2i", 0.4775, 0.4009, 0.9653], ["O", "2i", 0.0973, 0.0425, 0.2189], ["O", "2i", 0.1518, 0.5276, 0.1882], ["O", "2i", 0.3157, 0.5479, 0.3647], ["O", "2i", 0.3858, 0.0386, 0.341], ["O", "2i", 0.5, 0.7665, 0.2178], ["N", "2i", 0.2008, 0.9932, 0.319], ["S", "2i", 0.4415, 0.184, 0.9351], ["Cl", "2i", 0.253, 0.6506, 0.7698]], "relaxed_in": "r²SCAN+rVV10", "starting_structure": "a measured one from the Crystallography Open Database"}, "values": {"sites": {"C1": {"Vzz_1e21_V_per_m2": 2.22, "asymmetry": 0.38}, "C2": {"Vzz_1e21_V_per_m2": -3.24, "asymmetry": 0.54}, "C3": {"Vzz_1e21_V_per_m2": 3.3, "asymmetry": 0.31}, "C4": {"Vzz_1e21_V_per_m2": -3.25, "asymmetry": 0.45}, "C5": {"Vzz_1e21_V_per_m2": 3.33, "asymmetry": 0.72}, "C6": {"Vzz_1e21_V_per_m2": 3.43, "asymmetry": 0.23}, "C7": {"Vzz_1e21_V_per_m2": 2.82, "asymmetry": 0.33}, "C8": {"Vzz_1e21_V_per_m2": 2.3, "asymmetry": 0.13}, "C9": {"Vzz_1e21_V_per_m2": 2.39, "asymmetry": 0.11}, "H1": {"Vzz_1e21_V_per_m2": 2.79, "asymmetry": 0.04, "isotope": "2H", "quadrupole_coupling_size_MHz": 0.193, "highest_NQR_line_MHz": 0.146}, "H2": {"Vzz_1e21_V_per_m2": 2.86, "asymmetry": 0.03, "isotope": "2H", "quadrupole_coupling_size_MHz": 0.197, "highest_NQR_line_MHz": 0.149}, "H3": {"Vzz_1e21_V_per_m2": 2.73, "asymmetry": 0.04, "isotope": "2H", "quadrupole_coupling_size_MHz": 0.188, "highest_NQR_line_MHz": 0.143}, "H4": {"Vzz_1e21_V_per_m2": 2.74, "asymmetry": 0.03, "isotope": "2H", "quadrupole_coupling_size_MHz": 0.189, "highest_NQR_line_MHz": 0.144}, "H5": {"Vzz_1e21_V_per_m2": 2.8, "asymmetry": 0.03, "isotope": "2H", "quadrupole_coupling_size_MHz": 0.193, "highest_NQR_line_MHz": 0.146}, "H6": {"Vzz_1e21_V_per_m2": 2.74, "asymmetry": 0.03, "isotope": "2H", "quadrupole_coupling_size_MHz": 0.189, "highest_NQR_line_MHz": 0.143}, "H7": {"Vzz_1e21_V_per_m2": 2.83, "asymmetry": 0.04, "isotope": "2H", "quadrupole_coupling_size_MHz": 0.195, "highest_NQR_line_MHz": 0.148}, "H8": {"Vzz_1e21_V_per_m2": 2.8, "asymmetry": 0.05, "isotope": "2H", "quadrupole_coupling_size_MHz": 0.193, "highest_NQR_line_MHz": 0.147}, "H9": {"Vzz_1e21_V_per_m2": 2.06, "asymmetry": 0.17, "isotope": "2H", "quadrupole_coupling_size_MHz": 0.142, "highest_NQR_line_MHz": 0.113}, "H10": {"Vzz_1e21_V_per_m2": 2.73, "asymmetry": 0.03, "isotope": "2H", "quadrupole_coupling_size_MHz": 0.188, "highest_NQR_line_MHz": 0.143}, "O1": {"Vzz_1e21_V_per_m2": -22.2, "asymmetry": 0.65, "isotope": "17O", "quadrupole_coupling_size_MHz": 13.7, "highest_NQR_line_MHz": 3.85}, "O2": {"Vzz_1e21_V_per_m2": -15.3, "asymmetry": 0.05, "isotope": "17O", "quadrupole_coupling_size_MHz": 9.47, "highest_NQR_line_MHz": 2.84}, "O3": {"Vzz_1e21_V_per_m2": 12.5, "asymmetry": 0.15, "isotope": "17O", "quadrupole_coupling_size_MHz": 7.72, "highest_NQR_line_MHz": 2.31}, "O4": {"Vzz_1e21_V_per_m2": -22.3, "asymmetry": 0.65, "isotope": "17O", "quadrupole_coupling_size_MHz": 13.8, "highest_NQR_line_MHz": 3.86}, "O5": {"Vzz_1e21_V_per_m2": 16.6, "asymmetry": 0.12, "isotope": "17O", "quadrupole_coupling_size_MHz": 10.3, "highest_NQR_line_MHz": 3.08}, "N": {"Vzz_1e21_V_per_m2": -2.48, "asymmetry": 0.01, "isotope": "14N", "quadrupole_coupling_size_MHz": 1.23, "highest_NQR_line_MHz": 0.924}, "S": {"Vzz_1e21_V_per_m2": -20.5, "asymmetry": 0.42, "isotope": "33S", "quadrupole_coupling_size_MHz": 34.3, "highest_NQR_line_MHz": 17.7}, "Cl": {"Vzz_1e21_V_per_m2": 37.0, "asymmetry": 0.22, "Vzz_axis": "towards a neighbouring C", "isotope": "35Cl", "quadrupole_coupling_size_MHz": 73.1, "highest_NQR_line_MHz": 36.8}}}, "ground_state": {"method": "r²SCAN+rVV10", "program": "dft", "energy_above_hull_meV_per_atom": 357, "magnetic_order": "none"}, "notes_on_the_results": {"notes": ["By Löwdin's projections, Cl's p orbital along the axis of Vzz holds 1.25 electrons, and the two across it 1.93 each on average. These counts move charge from anions to cations, so they compare only between sites with like neighbours, and to about 0.03 electron. In our tests such counts followed large changes of a gradient, but not always those of about 10%.", "The remaining notes are on the crystal's structure and ground state.", "In our tests on crystals of molecules, so narrow a gap in r²SCAN+rVV10 was typically 25 to 40% narrower than HSE06's, which may itself be too narrow."]}, "run_times": {"this_property": ["r²SCAN+rVV10 single point with electric field gradients (54 atoms, 84 k-points): 44 s on 16 vCPUs (Intel Xeon).", "r²SCAN+rVV10 single point (54 atoms, 84 k-points): 51 s on 16 vCPUs (Intel Xeon).", "Together these used 25 vCPU-minutes."]}}